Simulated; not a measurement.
{"formula": "TiRhBi", "space_group": "F-43m", "property": "Seebeck coefficient against doping and temperature", "of": {"carriers": "holes"}, "method": {"name": "Boltzmann equation at a constant relaxation time, on r²SCAN's bands with spin–orbit coupling", "program": "The DFT code and BoltzTraP2 26.3.1", "known_error": "In our tests on 18 doped crystals with gaps under 1 eV in r²SCAN, it missed 76 measured coefficients by 24 μV/K in the median, and nine in ten by under 100."}, "notes": ["BoltzTraP2 interpolated the bands from 116 k-points that symmetry leaves distinct, and misses further points near the edges by about 2 meV.", "Each mass is that of one parabolic band with as many holes and the same conductivity or Seebeck coefficient. Those are of the holes alone, and count the undoped crystal's own among them.", "While one sign of carrier conducts, the coefficient depends on how the relaxation time changes with energy, and not on its length. The second set of values has scattering in proportion to the density of states, which in doped crystals missed measurements by more, nearly always falling short, and sometimes had the wrong sign.", "Doping only moves the Fermi level in the static crystal's bands, which is crude at 10²¹ per cm³. Phonon drag and polarons are left out, and whether the crystal can be so doped or so heated isn't calculated."], "caution": "Some of these results are doubtful; see the notes after them.", "structure": {"cell": {"a": 6.231}, "sites": [["Ti", "4a", 0, 0, 0], ["Rh", "4c", 0.25, 0.25, 0.25], ["Bi", "4b", 0.5, 0.5, 0.5]], "relaxed_in": "r²SCAN", "starting_structure": "a calculated one from the Open Quantum Materials Database"}, "values": {"net_doping_per_cm3": [1e+18, 1e+19, 1e+20, 1e+21], "seebeck_coefficient_microvolt_per_K": {"300 K": [581, 384, 198, 70], "600 K": [680, 491, 298, 137], "900 K": [305, 497, 366, 191]}, "seebeck_coefficient_with_scattering_by_density_of_states_microvolt_per_K": {"300 K": [519, 323, 144, 32], "600 K": [614, 419, 228, 70], "900 K": [448, 454, 283, 110]}, "conductivity_over_relaxation_time_1e18_per_ohm_m_s": {"300 K": [0.025, 0.25, 2.4, 22], "600 K": [0.023, 0.23, 2.3, 21], "900 K": [0.11, 0.25, 2.1, 20]}, "undoped_seebeck_coefficient_microvolt_per_K": {"600 K": 268, "900 K": 240}, "undoped_seebeck_coefficient_with_scattering_by_density_of_states_microvolt_per_K": {"600 K": 535, "900 K": 429}, "undoped_conductivity_over_relaxation_time_1e18_per_ohm_m_s": {"600 K": 0.0031, "900 K": 0.11}, "undoped_carriers_of_each_sign_per_cm3": {"600 K": 9.1e+16, "900 K": 3.5e+18}, "fermi_level_below_the_valence_band_top_eV": {"300 K": [-0.11, -0.05, 0.02, 0.16], "600 K": [-0.28, -0.16, -0.03, 0.14], "900 K": [-0.36, -0.29, -0.11, 0.1]}, "conductivity_mass_in_electron_masses": {"300 K": [1.1, 1.1, 1.2, 1.3], "600 K": [1.2, 1.2, 1.2, 1.3], "900 K": [1.3, 1.3, 1.3, 1.4]}, "seebeck_mass_in_electron_masses": {"300 K": [2.0, 2.0, 2.0, 2.4], "600 K": [2.3, 2.3, 2.3, 2.7], "900 K": [2.6, 2.6, 2.7, 3.0]}, "highest_power_factor_over_relaxation_time_1e10_W_per_m_K2_s": {"300 K": 11, "600 K": 40, "900 K": 75}, "doping_at_that_power_factor_per_cm3": {"300 K": 4e+20, "600 K": 1e+21, "900 K": 1e+21}, "seebeck_coefficient_at_that_power_factor_microvolt_per_K": {"300 K": 112, "600 K": 137, "900 K": 191}, "gap_of_these_bands_eV": 0.87}, "ground_state": {"method": "r²SCAN", "program": "dft", "energy_above_hull_meV_per_atom": 0, "magnetic_order": "none"}, "notes_on_the_results": {"notes": ["The undoped crystal's own electrons and holes change the coefficient by 10 μV/K or more up to 10¹⁹ per cm³ at 900 K, and the second set's often at heavier doping and lower temperature too. Those values hang on the gap, and on giving electrons and holes the same relaxation time.", "The bands have a gap of 0.87 eV, against a gap of 0.91 eV without spin–orbit coupling.", "Within 0.3 eV of their top, the valence bands have maxima at Γ (one valley, shared by 2 bands) and at Γ (one valley, 0.22 eV lower).", "The undoped values hang on the gap, and the coefficient above all on the assumption that electrons and holes have the same relaxation time. At 600 K they hold only for a perfect crystal, since a real one's defects can outnumber so few carriers. At 300 K the gap is too wide for the sums to give them.", "The highest power factor is sought among the dopings of 10¹⁷ to 10²¹ per cm³ that give the coefficient the carriers' own sign, and leave the Fermi level within 0.5 eV of the gap. At 600 and 900 K it is still rising at one of those limits.", "The remaining notes are on the crystal's structure and ground state.", "Spin–orbit coupling narrows the gap in r²SCAN little, if at all. In our tests on such compounds of Pb, Bi or Po, that gap was typically 20 to 30% narrower than HSE06's, which may itself be too wide."]}, "run_times": {"this_property": ["r²SCAN+SOC single point with band energies, 3 runs (3 atoms, 7×7×7 k-mesh): from 7 s (bands at 18 k-points) to 13 s (bands at 103 k-points) on 4 vCPUs (AMD EPYC), summing to 31 s.", "BoltzTraP2, band interpolation and Boltzmann transport (3 atoms, 16 bands, 116 irreducible k-points): 17 s on 4 vCPUs (Intel Xeon).", "BoltzTraP2, band interpolation and search for valleys (3 atoms, 16 bands, 116 irreducible k-points): 9 s on 4 vCPUs (Intel Xeon).", "Together these used 3.8 vCPU-minutes."]}}